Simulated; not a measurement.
{"formula": "CsPu2F8", "space_group": "C2/m", "property": "magnetic ground state among collinear orders", "method": {"name": "r²SCAN+U (U = 1 eV on Pu)", "program": "dft", "known_error": "Our tests don't give its error for the magnetic order of a compound of Np or Pu, and it can choose the wrong order, or give one to a crystal that really has none."}, "notes": ["The moments are spins alone, and a site's is that within a sphere whose radius is about 0.4 of its atom's shortest bond.", "The values with spin–orbit coupling rest on a further run, with no atom moved and the spins started along c. All the others leave it out. A small change in an actinide's spin doesn't show that the coupling matters little.", "The polarisation is averaged over about 0.1 eV.", "The moments on plutonium are the spins alone, without the orbital moment, which opposes the spin and is usually as large or larger. The real moments on plutonium, and their order, may be quite different, or they may vanish."], "caution": "Some of these results are doubtful; see the notes after them.", "structure": {"cell": {"a": 7.163, "b": 11.283, "c": 4.505, "beta": 96.24}, "sites": [["Cs", "2a", 0, 0, 0], ["Pu", "4h", 0, 0.3265, 0.5], ["F", "4g", 0, 0.2756, 0], ["F", "4i", 0.4052, 0, 0.2527], ["F", "8j", 0.1887, 0.1515, 0.5625]], "relaxed_in": "r²SCAN+U (U = 1 eV on Pu)", "starting_structure": "a calculated one from the Alexandria database"}, "values": {"magnetic_order": "ferromagnetic", "kind_of_order_is_decided_in_this_method": false, "net_moment_μB_per_formula_unit": 9.0, "magnetisation_T": 0.58, "site_moments_μB": {"Pu": 4.03}, "spin_polarisation_at_fermi_level_percent": 100, "whole_band_gap_of_the_insulating_spin_eV": 5.92, "with_spin_orbit": {"sizes_of_spin_moments_μB": {"Pu": 3.86}, "net_spin_moment_μB_per_formula_unit": 8.68}, "without_it_on_the_same_k_points": {"sizes_of_spin_moments_μB": {"Pu": 4.03}, "net_spin_moment_μB_per_formula_unit": 9.0}, "list_of_orders": [{"order": "parallel spins", "energy_meV_per_magnetic_atom": 0}, {"order": "spins opposed in half of the Pu–Pu pairs at 3.98 Å, none at 4.50 Å and half at 5.71 Å", "energy_meV_per_magnetic_atom": 1.1}, {"order": "spins opposed in none of the Pu–Pu pairs at 3.98 Å, all at 4.50 Å and all at 5.71 Å", "energy_meV_per_magnetic_atom": 1.3}, {"order": "spins opposed in half of the Pu–Pu pairs at 3.98 Å, half at 4.50 Å and none at 5.71 Å", "energy_meV_per_magnetic_atom": 1.7}]}, "ground_state": {"method": "r²SCAN+U", "program": "dft", "energy_above_hull_meV_per_atom": 0}, "notes_on_the_results": {"notes": ["By their coarse meshes of k-points, the list's energies can be several meV off.", "The magnetic order is undecided, since the lowest states are too close to rank with confidence. One of them has opposed spins and no net moment, and the values are for another. The pairs that F bridges at over 140° are Pu–F–Pu at 4.50 Å (151°).", "No state is clearly lower than this one, of those found from 15 collinear starts. The list's distances and energies, per Pu, are from rougher runs with fewer k-points, on the structure relaxed from parallel spins. With the two compared states relaxed and with the full k-points, the best other state (spins opposed in half of the pairs at 3.98 Å, half at 4.50 Å and none at 5.71 Å) lies 0.2 meV per Pu lower. That is so slight that parallel spins are shown by convention. The list leaves out further states, from +1.7 up.", "The electrons with a U may settle in several states, and this is the lowest that a search found in this cell. A run that starts from free atoms' orbitals, with high parallel spins, ends instead in another metallic state. That lies 13 meV per atom above the lowest state that a search of the orbitals finds, with both on a starting guess that a learned potential had relaxed and DFT hadn't.", "The ground state's Fermi level lies about 0.1 eV above a gap of about 1.4 eV, with 1 electron between them for every 11 atoms, and less than 0.1 eV below a gap of about 0.6 eV, with 1 hole between them for every 11 atoms. It is a half-metal, with its gap in the minority spin.", "The crystal comes out as a metal with its U, which suits insulators: a U favours moments, and an order of charges or orbitals that would open a gap can be missed."]}}